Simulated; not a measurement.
{"property": "migration barrier, by several methods", "host": "Cu2O", "host_structure": "cuprite", "defect": "interstitial H", "charge": -1, "unpaired_electrons": 0, "definition": "The highest point of the lowest path that was found on which the guest can travel without end in at least one direction, counted from the defect's lowest form (a form is a relaxed local minimum), at a fixed charge and spin. As for diffusion in equilibrium, the path needn't pass through that form, though a guest that starts there has to get out of it first. The guest may take a host atom's site while that atom stays beside it (within 3.3 Å for the lowest form, unless the path has a lower one, and about 4.7 Å on the way, or 0.3 Å more in the larger cell). It leaves out the energy to form the defect, and any trapping at others. That path is r²SCAN's, for travel in all three dimensions. A rough first look in r²SCAN tried the charges +1 and −1. This one was taken as the lowest of those over part of the gap. It needn't be the stable one at a given Fermi level.", "in_every_method": "The structures are r²SCAN's, in fixed supercells on the host's r²SCAN lattice, and the other methods' values are at those. A method shares the doubts of those that it builds on. There is no zero-point, thermal or spin–orbit term, and the two functionals have no added dispersion term. The values are for supercells with no spin polarisation, and a state with opposite moments on two parts of the defect can be lower. A charged cell has a uniform background, and no correction, which would nearly cancel in a barrier.", "check_against_measurements": "The only measured barriers of interstitials in oxides were of H, Li and He in TiO₂, SnO₂ and In₂O₃. The methods agreed far better with each other than with those. The search can miss a lower form or path, which no later method would mend, and a measured barrier can include trapping or be along a harder direction.", "methods": [{"method": "r²SCAN", "program": "dft", "how": "Plane-wave PAW DFT, on the host's r²SCAN lattice, with the supercell fixed and all atoms free. Forms were relaxed from many starts and joined by climbing-image elastic bands, in r²SCAN at 420 eV, in 96 sites with one mean-value k-point. The search then went on from its low forms and hops in 192 sites with one mean-value k-point. In all it took 79 relaxations and 63 bands in r²SCAN. r²SCAN's barrier is from single points on the deciding structures, at 520 eV with 2×2×2 k-points. Those runs were made earlier, and aren't among the times below.", "known_error": "It missed 5 measured barriers in oxides by 0.42 eV on average (at worst 1.16 too low).", "doubts": ["Some of these results are doubtful; see the notes after them."], "barrier_eV": 0.22, "notes_on_the_results": {"doubts": ["The lowest form's or the saddle's largest moves, in the smaller cell and then in HSE06, add up to over 0.8 Å, so HSE06's value is less sure. That was in the earlier runs, in which HSE06 also relaxed the structures."]}}, {"method": "HSE06", "program": "dft", "how": "r²SCAN's value, plus the change from r²SCAN to HSE06 in self-consistent single points, in 96 sites at 520 eV with one mean-value k-point.", "known_error": "It missed 5 measured barriers in oxides by 0.44 eV on average (at worst 1.17 too low).", "barrier_eV": 0.21}, {"method": "RPA+ on r²SCAN's orbitals", "program": "dft", "how": "r²SCAN's value, plus the change from r²SCAN to exact exchange with random-phase correlation and a local short-range correction, evaluated once on r²SCAN's orbitals. That is for the whole cell of 96 sites at 500 eV, without the cores' correlation, at the one k-point (½, ½, 0).", "known_error": "It missed 5 measured barriers in oxides by 0.47 eV on average (at worst 1.16 too low). Another k-point moved its change by up to 0.24 eV in a test with a small gap, and by 0.03 or less in four others.", "barrier_eV": 0.14, "each_run_with_its_scf": ["77.5 minutes on 60 vCPUs, with 46 GiB", "89.6 minutes on 60 vCPUs, with 47 GiB"]}, {"method": "RPA+ on HSE06's orbitals", "program": "dft", "how": "HSE06's value, plus the change from HSE06 to exact exchange with random-phase correlation and a local short-range correction, evaluated once on HSE06's orbitals. That is for the whole cell of 96 sites at 500 eV, without the cores' correlation, at the one k-point (½, ½, 0).", "known_error": "It missed 5 measured barriers in oxides by 0.47 eV on average (at worst 1.16 too low). Other k-points moved its change by up to 0.05 eV in five hops in Si and Ge.", "barrier_eV": 0.18, "each_run_with_its_scf": ["93.5 minutes on 60 vCPUs, with 64 GiB", "91.9 minutes on 60 vCPUs, with 64 GiB"]}, {"method": "CCSD(T) embedded in RPA+", "program": "dft", "how": "The value in RPA+ on HSE06's orbitals, plus the change when coupled cluster with singles, doubles and perturbative triples replaces it for 38 electrons on and around 1 H and 2 Cu, in the same cell and at the same k-point. It keeps about 8 to 11 virtual natural orbitals for each occupied one, with an MP2 correction for more. The rest of the crystal stays in RPA+.", "known_error": "It missed 5 measured barriers in oxides by 0.46 eV on average (at worst 1.13 too low). A larger region or more virtual orbitals moved it by up to 0.03 eV in five simple closed-shell hops.", "barrier_eV": 0.2, "each_run_with_its_scf_and_rpa": ["164.2 minutes on 60 vCPUs, with 64 GiB", "139.7 minutes on 60 vCPUs, with 64 GiB"]}], "warnings_in_those_runs": {"correlation_precision": "With these settings, the correlated method runs partly below double precision."}, "structures": {"about": "r²SCAN's places in the smaller cell, in Å, of the atoms near the change, at the minimum and then at the saddle, where like atoms are paired by nearness. The saddle needn't lie beside the minimum, so the arrows needn't show a single hop, and an atom's periodic image may be nearer to the guest than the place that is shown. A star marks CCSD(T)'s region.", "unit_cell_ang": [[4.246, 0.0, 0.0], [0.0, 4.246, 0.0], [0.0, 0.0, 4.246]], "supercell_ang": [[8.491, 0.0, 8.491], [0.0, 8.491, 8.491], [-8.491, 0.0, 8.491]], "atoms": ["H* 0.00 0.00 0.00 → -1.24 -0.96 1.24", "Cu* -1.02 0.56 1.02 → -1.04 0.54 1.04", "Cu* 0.80 1.43 -0.80 → 0.75 1.16 -0.75", "Cu 0.84 -1.23 1.25 → 0.93 -1.13 1.10", "Cu -1.26 -1.23 -0.85 → -1.10 -1.13 -0.93", "Cu -3.36 -0.86 1.30 → -3.47 -0.72 1.46", "Cu -1.30 -0.86 3.35 → -1.46 -0.72 3.46", "Cu -1.29 -3.34 1.28 → -1.10 -3.24 1.09", "O -0.18 -2.44 0.17 → 0.07 -2.37 -0.07", "O -2.36 0.28 2.35 → -2.57 0.48 2.57", "O -0.33 2.46 0.32 → -0.35 2.20 0.34", "O 1.85 0.24 -1.85 → 1.81 0.07 -1.82", "O 1.90 -0.01 2.26 → 1.86 0.02 2.26", "O -2.26 -0.01 -1.90 → -2.27 0.02 -1.86", "Cu 0.87 -0.88 -2.93 → 0.83 -0.98 -2.98", "Cu 2.93 -0.88 -0.86 → 2.97 -0.98 -0.83"]}, "run_times": ["r²SCAN single point, in the DFT code, 2 runs (97 atoms): 17 to 19 s each on 16 vCPUs (AMD EPYC).", "HSE06 single point, in the DFT code, 2 runs (97 atoms): 107 to 129 s each on 16 vCPUs (AMD EPYC).", "RPA+ single point on r²SCAN's orbitals, in the DFT code, 2 runs (97 atoms): 4,648 to 5,379 s each on 60 vCPUs (Intel Xeon).", "RPA+ single point on HSE06's orbitals, in the DFT code, 2 runs (97 atoms): 5,514 to 5,611 s each on 60 vCPUs (Intel Xeon).", "CCSD(T) within RPA+ single point on HSE06's orbitals, in the DFT code, 2 runs (97 atoms): 8,383 to 9,854 s each on 60 vCPUs (Intel Xeon)."]}